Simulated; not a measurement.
{"formula": "Sr2InRh3O8", "space_group": "R3m", "property": "band gap under pressure", "method": {"name": "r²SCAN, from cells of slightly less and more volume with the shape and atoms relaxed, at 0 K", "program": "dft", "known_error": "In our tests of r²SCAN on nine mostly stiff crystals without moments, the gap's dE/d ln V was on average 1.0 eV from the measured one and its dE/dP 7 meV per GPa, though a soft crystal's error per GPa can be many times that."}, "notes": ["The remaining notes are on the crystal's structure and ground state.", "The gap of an oxide of Zn, Cd, In or tetravalent Sn in r²SCAN is often half the real one."], "caution": "Some of these results are doubtful; see the notes after them.", "structure": {"cell": {"a": 6.311, "c": 17.296}, "sites": [["Sr", "3a", 0, 0, 0], ["Sr", "3a", 0, 0, 0.3423], ["In", "3a", 0, 0, 0.5177], ["Rh", "9b", 0.1642, 0.8358, 0.8264], ["O", "3a", 0, 0, 0.2114], ["O", "3a", 0, 0, 0.7716], ["O", "9b", 0.1663, 0.8337, 0.1006], ["O", "9b", 0.1799, 0.8201, 0.559]], "relaxed_in": "r²SCAN", "starting_structure": "a calculated one from the Alexandria database"}, "values": {"gap_slope_with_pressure_meV_per_GPa": 7.7, "gap_slope_with_log_volume_eV": -0.98, "least_direct_gap_slope_with_log_volume_eV": -0.98, "hydrostatic_bulk_modulus_GPa": 126}, "ground_state": {"method": "r²SCAN", "program": "dft", "energy_above_hull_meV_per_atom": 92, "band_gap_eV": 1.56, "magnetic_order": "none"}, "notes_on_the_results": {"notes": ["With 2% less and more volume (steps of 0.02 in ln V), and the shape and atoms relaxed, the pressure changes by +2.63 and −2.41 GPa, which is a bulk modulus of 126 GPa. Each 1% of volume changes a by 0.28% and c by 0.45%.", "The r²SCAN gap changes by +17 meV when squeezed and by −22 meV when stretched, so dE/d ln V is −0.98 eV and dE/dP is 7.7 meV per GPa.", "The gap stays direct, so the least direct gap has nearly the same slope.", "Its elastic constants didn't settle whether the structure is mechanically stable, and these results are for it with its symmetry kept.", "A slope of under 1 eV in the volume is within the method's error, so even its sign is unsure."]}, "run_times": {"this_property": ["r²SCAN relaxation in a fixed cell, 5 runs (14 atoms, 6×6×6 k-mesh): from 10 s (2 steps) to 19 s (4 steps) on 16 vCPUs (AMD EPYC), summing to 68 s.", "r²SCAN single point with band energies, 3 runs (14 atoms, 4×4×4 k-mesh): from 21 s (bands at 28 k-points) to 22 s (bands at 26 k-points) on 4 vCPUs (AMD EPYC), summing to 65 s.", "Together these used 22 vCPU-minutes."]}}